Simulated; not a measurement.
{"material": "amorphous SiO₂/largely crystalline HfO₂ with an oxide layer of 75% Ce and 25% Dy", "family": "dipole layers between amorphous silica and largely crystalline hafnia", "design": {"dopant": "Ce", "codopant": "Dy", "share": 25}, "added_cations_1e14_per_cm2": {"Ce": 5.44, "Dy": 1.81}, "method": "Learned potentials made this structure. NEP89 quenched the two films, and PET-MAD relaxed them, and then, with every mass set to 25 u, melted the middle of the stack at 5000 K, held it at 3200 K for 4.5 ps, cooled it to 1400 K in 9 ps and then to 100 K, and relaxed it. r²SCAN in our DFT code at 500 eV (PAW, Γ point, dipole correction) then relaxed it for up to 12 steps, towards 0.12 eV/Å. Atoms tagged 0 stayed where the potentials put them, and those tagged 2 moved as one body. The undoped stacks' and crystalline oxides' values were calculated beforehand in our DFT code, with the same PAW files. A threshold shift is the vacuum step of a blank, which is the same stack with a layer of HfO₂, less this stack's. The learned potential is poor for open 4f shells, so it melted Y in place of Dy, and only the DFT relaxation tells the two apart. There Dy is trivalent, with its 4f electrons held in the core, so their levels are left out of the gap.", "check_against_measurements": "This method missed its check: for six elements, differences between mean shifts were 0.32 V off, where 0.25 was allowed and predicting no change gives 0.44. That supports a large change's direction, and not its size. The other quantities are unchecked. No measured shift was compared for Ce. Measured with Dy alone, in other stacks: about −0.25 V from a 1 nm cap, of which an unknown share reached the interface (Van Elshocht et al., Journal of Vacuum Science and Technology B 27, 209, 2009).", "limits": "There is no silicon channel, gate metal or fixed charge, and the layer was put at the interface by hand. The potentials have no explicit long-range electrostatics. PET-MAD's energies favour large dipoles more than r²SCAN's do, so it probably exaggerates differences between layers. The slab's free faces can set its gap. The melt's height is fixed by an assumed volume for each oxide, which the added thickness mostly repeats.", "note": "This is one small glass. Its step scatters from glass to glass by 0.6 to 1.2 V, depending on the layer, so only the mean of many is a prediction. A state's shares are as our DFT code divides it among the atoms, and another division would give other shares.", "caution": "Some of these results are doubtful; see the notes after them.", "zero_of_the_shifts": "The blank only adds HfO₂ to HfO₂, which should shift nothing, yet its vacuum step lies 0.26 ± 0.05 V from that of the stack with no layer, for an unknown cause. So the zero of these shifts is unsure by about that much, and those from the blank were mostly more negative than the measured ones.", "threshold_shift_of_all_cells_V": {"mean": -0.391, "standard_error": 0.057, "cells": 126, "mean_from_the_stack_with_no_layer": -0.13}, "r2SCAN": {"vacuum_step_hafnia_less_silica_eV": -1.763, "slab_gap_eV": 1.425, "highest_filled_state_shares": {"Si": 0.01, "O": 0.88, "Hf": 0.01, "Ce": 0.09, "Dy": 0.0}, "lowest_empty_state_shares": {"Si": 0.0, "O": 0.03, "Hf": 0.0, "Ce": 0.97, "Dy": 0.0}, "threshold_shift_V": -0.639, "largest_force_left_eV_per_angstrom": 0.07, "dopants": {"Ce": {"effective_coordination_number": 4.43, "oxygen_bond_angstrom": 2.217, "share_of_its_oxygens_on_Si": 0.29, "share_of_its_oxygens_on_Hf": 0.75}, "Dy": {"effective_coordination_number": 5.42, "oxygen_bond_angstrom": 2.305, "share_of_its_oxygens_on_Si": 0.1, "share_of_its_oxygens_on_Hf": 0.9}}, "Si_O_Si_bridges": 42, "oxygens_on_one_Si": 12, "O_O_bonds": 0}, "structure_from_the_learned_potentials": {"cell_angstrom": [10.5, 10.5, 29.0], "elements": "Si O O O O O Si Si Si O O Si O O O O Si O Si O O Si Si O O O Si O O Si O O Si Si O Si O Si O O Si Si Si O O O O O Si O O O O O O O O O Si O O O Si O Si O Si O O O Si O Hf Hf Hf O O O O O O O O O O O O Hf Hf Hf O O Hf Hf Hf O Hf Hf O Hf Hf O O O O O Hf O O O Hf Hf O Hf O O O Hf O Hf O O O O O O O O Hf O O O O O O Hf Hf Hf O Hf O O O O Ce O Ce Ce O O O O O O Ce O O Dy O Dy O O Ce O O O Ce", "tags": "11100010111010010101100000010100011110001100100101010010101101101001010122221122211221111112112221212121112211112111221221111222221221212221112211111111111111111111111", "positions_angstrom": [[9.33, 5.304, 11.248], [9.039, 5.318, 9.671], [4.266, 10.339, 9.494], [1.648, 9.165, 5.457], [3.771, 7.743, 5.079], [7.476, 1.032, 5.72], [0.618, 3.23, 12.408], [8.667, 5.42, 8.133], [9.514, 4.436, 14.584], [2.233, 9.988, 11.044], [6.128, 4.018, 10.686], [5.131, 8.196, 5.866], [9.724, 4.543, 16.18], [7.151, 5.95, 8.014], [3.136, 3.356, 7.023], [10.425, 6.41, 11.736], [9.757, 3.975, 6.111], [9.956, 3.789, 11.467], [4.71, 3.02, 6.995], [6.911, 5.102, 15.275], [2.025, 4.134, 9.316], [0.182, 9.459, 6.073], [2.316, 7.725, 5.776], [6.136, 0.165, 7.742], [9.752, 8.157, 5.736], [8.655, 4.036, 7.3], [6.038, 0.501, 6.183], [3.378, 7.868, 9.657], [9.465, 2.635, 5.306], [2.94, 3.965, 10.654], [4.958, 1.707, 6.057], [1.26, 6.576, 5.356], [10.224, 6.617, 5.921], [3.558, 9.269, 10.482], [2.071, 3.862, 12.023], [5.403, 2.69, 10.102], [0.474, 0.308, 17.321], [5.891, 5.716, 7.025], [1.317, 1.88, 8.324], [0.708, 3.971, 6.828], [5.876, 0.004, 9.333], [5.438, 5.397, 11.27], [0.189, 0.71, 8.483], [9.818, 6.382, 7.492], [2.488, 6.534, 13.202], [0.458, 9.828, 7.649], [9.933, 0.17, 5.357], [6.268, 1.332, 10.229], [9.016, 1.282, 6.074], [0.3, 9.659, 12.671], [6.062, 6.858, 5.85], [0.004, 0.381, 10.068], [9.345, 1.273, 7.694], [4.539, 5.926, 7.916], [5.936, 6.781, 10.594], [2.402, 7.455, 7.386], [9.529, 1.542, 15.689], [9.585, 5.311, 5.183], [0.806, 0.142, 11.479], [3.87, 5.258, 10.811], [4.741, 8.423, 7.437], [6.934, 8.121, 12.609], [9.813, 1.452, 17.267], [5.104, 2.772, 8.539], [6.084, 8.274, 11.268], [5.697, 9.625, 5.36], [1.774, 3.389, 7.893], [7.983, 5.526, 12.083], [5.662, 4.224, 6.425], [5.424, 5.52, 12.907], [3.788, 7.325, 8.193], [6.631, 9.251, 10.054], [4.186, 4.448, 23.481], [7.686, 9.7, 23.499], [5.936, 1.783, 22.384], [7.686, 0.668, 22.107], [4.248, 3.077, 18.32], [10.494, 6.648, 17.853], [5.937, 8.406, 23.868], [4.187, 3.195, 21.896], [7.689, 8.45, 21.914], [1.556, 4.683, 19.115], [3.562, 9.958, 19.739], [5.934, 5.595, 23.914], [5.932, 0.349, 23.92], [6.998, 0.393, 14.907], [6.318, 4.506, 19.667], [0.365, 3.224, 19.855], [4.366, 8.099, 19.374], [8.979, 7.368, 16.451], [9.048, 4.385, 19.712], [4.186, 0.667, 22.099], [2.943, 7.767, 16.373], [1.748, 0.052, 18.963], [4.185, 9.702, 23.496], [0.685, 0.669, 22.1], [0.686, 4.449, 23.486], [7.651, 2.872, 19.385], [4.188, 8.447, 21.912], [3.582, 2.21, 16.337], [7.684, 4.448, 23.484], [2.071, 8.462, 18.122], [2.436, 0.352, 23.917], [3.051, 0.826, 17.7], [5.995, 7.155, 20.251], [9.353, 1.817, 20.296], [2.437, 7.038, 22.393], [9.432, 3.156, 23.859], [7.598, 6.308, 17.808], [4.308, 6.355, 15.589], [4.866, 0.821, 18.833], [0.722, 7.586, 19.497], [9.439, 8.408, 23.87], [7.707, 6.006, 19.725], [4.884, 3.363, 15.305], [0.09, 9.481, 19.58], [7.686, 5.923, 22.101], [9.435, 1.786, 22.388], [7.16, 3.316, 17.466], [9.437, 7.039, 22.394], [2.438, 5.596, 23.914], [2.572, 7.122, 20.294], [4.622, 8.476, 17.34], [6.1, 1.773, 20.168], [1.915, 1.812, 20.095], [2.437, 3.156, 23.852], [0.681, 3.196, 21.902], [9.437, 0.351, 23.921], [2.436, 1.785, 22.382], [7.685, 3.196, 21.899], [5.445, 1.036, 16.922], [9.436, 5.596, 23.914], [0.687, 5.921, 22.1], [8.407, 8.881, 17.593], [0.686, 8.446, 21.912], [7.179, 6.428, 13.682], [0.686, 9.703, 23.495], [5.936, 7.038, 22.392], [5.934, 3.154, 23.853], [0.919, 4.868, 17.122], [2.372, 1.331, 14.988], [4.169, 6.118, 18.43], [4.187, 5.921, 22.095], [2.436, 8.408, 23.866], [0.776, 0.073, 14.918], [8.412, 3.423, 14.035], [0.629, 7.433, 13.48], [3.925, 4.526, 19.771], [7.299, 7.719, 15.376], [0.078, 2.774, 17.9], [9.316, 7.169, 20.279], [0.783, 1.601, 12.298], [3.894, 2.644, 10.737], [4.603, 8.883, 11.662], [5.854, 5.104, 16.937], [2.4, 3.831, 16.267], [6.132, 9.736, 19.006], [8.339, 9.821, 19.581], [10.16, 8.526, 15.247], [6.486, 9.465, 16.551], [8.428, 1.132, 18.103], [0.444, 3.911, 13.9], [7.145, 2.266, 15.398], [1.648, 6.256, 15.789], [2.302, 8.954, 14.985], [9.27, 6.081, 14.322], [3.315, 5.027, 14.293]]}, "structure_after_r2SCAN": {"cell_angstrom": [10.5, 10.5, 29.0], "elements": "Si O O O O O Si Si Si O O Si O O O O Si O Si O O Si Si O O O Si O O Si O O Si Si O Si O Si O O Si Si Si O O O O O Si O O O O O O O O O Si O O O Si O Si O Si O O O Si O Hf Hf Hf O O O O O O O O O O O O Hf Hf Hf O O Hf Hf Hf O Hf Hf O Hf Hf O O O O O Hf O O O Hf Hf O Hf O O O Hf O Hf O O O O O O O O Hf O O O O O O Hf Hf Hf O Hf O O O O Ce O Ce Ce O O O O O O Ce O O Dy O Dy O O Ce O O O Ce", "tags": "11100010111010010101100000010100011110001100100101010010101101101001010122221122211221111112112221212121112211112111221221111222221221212221112211111111111111111111111", "positions_angstrom": [[9.327, 5.179, 11.224], [9.048, 5.264, 9.657], [4.273, 10.307, 9.505], [1.648, 9.165, 5.457], [3.771, 7.743, 5.079], [7.476, 1.032, 5.72], [0.589, 3.105, 12.371], [8.667, 5.42, 8.133], [9.491, 4.281, 14.528], [2.249, 9.946, 11.069], [6.118, 3.978, 10.684], [5.131, 8.196, 5.866], [9.694, 4.316, 16.125], [7.151, 5.95, 8.014], [3.136, 3.356, 7.023], [10.441, 6.254, 11.724], [9.757, 3.975, 6.111], [9.937, 3.65, 11.409], [4.71, 3.02, 6.995], [6.884, 4.893, 15.152], [2.018, 4.128, 9.316], [0.182, 9.459, 6.073], [2.316, 7.725, 5.776], [6.136, 0.165, 7.742], [9.752, 8.157, 5.736], [8.655, 4.036, 7.3], [6.038, 0.501, 6.183], [3.378, 7.842, 9.668], [9.465, 2.635, 5.306], [2.933, 3.902, 10.635], [4.958, 1.707, 6.057], [1.26, 6.576, 5.356], [10.224, 6.617, 5.921], [3.575, 9.235, 10.494], [2.042, 3.729, 11.979], [5.409, 2.649, 10.09], [0.414, 0.08, 17.208], [5.891, 5.716, 7.025], [1.317, 1.88, 8.324], [0.708, 3.971, 6.828], [5.882, -0.031, 9.325], [5.417, 5.355, 11.244], [0.189, 0.71, 8.483], [9.818, 6.382, 7.492], [2.484, 6.344, 13.189], [0.458, 9.828, 7.649], [9.933, 0.17, 5.357], [6.273, 1.294, 10.228], [9.016, 1.282, 6.074], [0.27, 9.514, 12.613], [6.062, 6.858, 5.85], [0.011, 0.338, 10.061], [9.345, 1.273, 7.694], [4.539, 5.926, 7.916], [5.913, 6.736, 10.572], [2.402, 7.455, 7.386], [9.487, 1.349, 15.594], [9.585, 5.311, 5.183], [0.792, 0.042, 11.468], [3.842, 5.201, 10.833], [4.741, 8.423, 7.437], [6.969, 8.028, 12.573], [9.751, 1.225, 17.173], [5.104, 2.772, 8.539], [6.099, 8.223, 11.249], [5.697, 9.625, 5.36], [1.774, 3.389, 7.893], [7.989, 5.413, 12.063], [5.662, 4.224, 6.425], [5.41, 5.462, 12.876], [3.788, 7.325, 8.193], [6.635, 9.206, 10.035], [4.131, 4.232, 23.377], [7.631, 9.485, 23.395], [5.88, 1.568, 22.28], [7.631, 0.453, 22.003], [4.232, 2.904, 18.225], [10.464, 6.425, 17.776], [5.882, 8.19, 23.764], [4.132, 2.979, 21.792], [7.634, 8.234, 21.81], [1.536, 4.438, 19.024], [3.505, 9.744, 19.624], [5.878, 5.38, 23.81], [5.877, 0.134, 23.816], [6.981, 0.173, 14.862], [6.272, 4.292, 19.533], [0.312, 2.999, 19.762], [4.325, 7.889, 19.266], [8.968, 7.192, 16.414], [8.997, 4.158, 19.619], [4.131, 0.452, 21.995], [2.921, 7.565, 16.275], [1.702, -0.152, 18.863], [4.13, 9.487, 23.392], [0.63, 0.453, 21.996], [0.63, 4.234, 23.382], [7.598, 2.649, 19.26], [4.133, 8.232, 21.808], [3.572, 2.005, 16.233], [7.629, 4.232, 23.38], [2.035, 8.243, 18.016], [2.38, 0.136, 23.813], [2.98, 0.678, 17.622], [5.93, 6.912, 20.144], [9.302, 1.587, 20.19], [2.382, 6.822, 22.289], [9.377, 2.94, 23.755], [7.587, 6.083, 17.727], [4.28, 6.134, 15.521], [4.811, 0.611, 18.744], [0.68, 7.386, 19.406], [9.384, 8.193, 23.766], [7.672, 5.786, 19.645], [4.856, 3.162, 15.164], [0.054, 9.28, 19.481], [7.631, 5.708, 21.997], [9.38, 1.571, 22.284], [7.123, 3.083, 17.34], [9.382, 6.824, 22.29], [2.382, 5.381, 23.81], [2.53, 6.894, 20.188], [4.596, 8.279, 17.239], [6.054, 1.563, 20.06], [1.873, 1.594, 20.008], [2.382, 2.941, 23.748], [0.626, 2.98, 21.798], [9.382, 0.136, 23.817], [2.381, 1.57, 22.278], [7.63, 2.981, 21.795], [5.37, 0.831, 16.83], [9.38, 5.381, 23.81], [0.632, 5.705, 21.996], [8.388, 8.666, 17.574], [0.631, 8.231, 21.808], [7.169, 6.319, 13.646], [0.631, 9.487, 23.391], [5.881, 6.823, 22.288], [5.879, 2.938, 23.749], [0.899, 4.653, 17.038], [2.37, 1.149, 14.894], [4.127, 5.908, 18.317], [4.132, 5.706, 21.991], [2.381, 8.193, 23.762], [0.723, -0.092, 14.844], [8.437, 3.252, 13.927], [0.632, 7.277, 13.45], [3.883, 4.338, 19.679], [7.266, 7.532, 15.363], [0.026, 2.534, 17.814], [9.269, 6.968, 20.176], [0.744, 1.478, 12.324], [3.897, 2.591, 10.722], [4.628, 8.845, 11.667], [5.857, 4.905, 16.851], [2.41, 3.65, 16.182], [6.085, 9.535, 18.923], [8.308, 9.627, 19.548], [10.115, 8.371, 15.184], [6.487, 9.296, 16.526], [8.374, 0.891, 18.003], [0.446, 3.809, 13.851], [7.121, 2.072, 15.226], [1.611, 6.068, 15.731], [2.248, 8.748, 14.891], [9.262, 5.93, 14.307], [3.321, 4.802, 14.214]]}, "notes_on_the_results": {"known_limit": "Where our DFT code holds a lanthanide's 4f shell in the core, it uses pslibrary's PAW files with an added f projector. That projector was set by agreement with VASP, so a repeat in VASP isn't wholly independent. "}, "run_times": ["melt and quench of 2 cells with the learned potential PET-MAD, 64 runs (167 atoms): 2,269 to 6,037 s each on 4 vCPUs (AMD EPYC, Intel Xeon).", "r²SCAN relaxation in our DFT code, 127 runs (167 atoms): 453 to 4,989 s each on 16 vCPUs (AMD EPYC, Intel Xeon).", "HSE06 single point in our DFT code, 4 runs (167 atoms): 740 to 1,771 s each on 16 vCPUs (Intel Xeon).", "r²SCAN relaxation in our DFT code, with no result as it passed its time limit: 21,604 s on 16 vCPUs (Intel Xeon)."]}